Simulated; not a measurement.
{"material": "amorphous As₂₇Se₇₃", "family": "infrared chalcogenide glasses", "design": {"base": "Se", "second": "As", "second_percent": 27, "third": null, "third_percent": 0, "fourth": null, "fourth_percent": 0}, "nominal_atomic_percent": {"As": 27.0, "Se": 73.0}, "method": "One cell of this glass, which learned potentials quenched from the melt and DFT then relaxed. One cell's values scatter about the glass's. The melts were cooled under a load, which was chosen to bring six trial glasses near their measured densities. So fast a quench leaves more disorder than a real glass has, and the composition may really crystallise or unmix. The cells were relaxed in r²SCAN+rVV10 at one k-point, without spin, first by VASP and then more tightly by our DFT code, which moved this cell's atoms by up to 0.43 Å. The density, the neighbours, the spectrum and HSE06's levels are our DFT code's, of the cells as it left them. The moduli, the formation energy and any dielectric constant are VASP's, of the cells as VASP had left them. A cell counts as relaxed if no force is over 0.15 eV/Å. A learned potential proposes how the ions follow a strain or a field, and directions in which it slides are pinned. That can leave one cell's modulus a fifth too high. The moduli are Voigt's averages, an upper bound. Neighbours are counted within 0.4 Å of the sum of their covalent radii but not across four-membered rings, and their means are over the atoms. The mean bond length averages each kind of bond's median. The formation energy is from the elements' crystals and molecules, whose runs had their own cutoff and k-meshes, with no correction. The electrons' responses are plain r²SCAN's. The spectrum is our DFT code's, of independent electrons on a 2×2×2 mesh, with the empty bands raised by HSE06's shift. Tauc's line is fitted where α is 100,000 to 400,000 per cm. The index is at 1550 nm, from that spectrum alone. The index leaves out the defects' absorption, below the Tauc gap or under 0.25 eV in r²SCAN. From that cut up to the foot of the range of Tauc's fit, or to 0.2 eV above the cut if that is higher, ε₂ is capped by a curve of Tauc's form, (1 − cut/E)², which is scaled to meet the spectrum there, so that ε₂ falls to zero with no step. That shape is a choice. The cut, and the share of ε₂ that the cap keeps, are the whole glass's. A nearly gapless cell's index can be a fifth from the others'. In plain r²SCAN this cell's gap is 0.39 eV at Γ, but 0.34 eV on the spectrum's mesh, so a gap at Γ overstates its band gap.", "check_against_measurements": {"summary": "Against measurements on chalcogenide films and glasses, this method's mean error, and its root-mean-square error in a change, were: density 3% low and 4% (32 cases, and 1 with no value); Young's modulus 14% low and 20% (32 cases); index 7% high and 11% (18 cases); dielectric constant κ 4% high and 24% (8 cases, and 2 with no value); Tauc gap 22% low and 29% (27 cases). Over amorphous materials of all sorts, they were 1% high and 2% for 50 bond lengths, and 1% high and 13% for 53 coordination numbers. Between like materials the Tauc gap did no better than predicting no change. There were too few cases to judge dielectric constant κ. No formation energy or thermal conductivity was compared. The check didn't have the cap on the spectrum, or our DFT code's relaxation, spectra and levels, so the errors with those are untested.", "properties": {"density": {"bar": "met", "least_change_taken_as_resolved": "10%"}, "Young's modulus": {"bar": "missed, with an error in a change of 20%, against a bar of 13% and 44% for predicting no change", "least_change_taken_as_resolved": "22%"}, "refractive index": {"bar": "missed, with an error in a change of 11%, against a bar of 3.5% and 22% for predicting no change", "least_change_taken_as_resolved": "13%"}, "mean bond length": {"bar": "missed, with an error in a change of 2.7% among films, against a bar of 2% and 22% for predicting no change", "least_change_taken_as_resolved": "4%"}, "mean coordination number": {"bar": "missed, with an error in a change of 13% (15% among films), against a bar of 10% and 69% for predicting no change", "least_change_taken_as_resolved": "17%"}}, "failed": {"Tauc gap, between like materials": "an error in a change of 29%, against a bar of 9% and 24% for predicting no change"}}, "atoms_in_the_cell": {"As": 28, "Se": 75}, "density_g_per_cm3": 4.376, "youngs_modulus_gpa": null, "mean_coordination": 2.291, "mean_bond_length_angstrom": 2.41, "formation_energy_ev_per_atom": 0.008, "refractive_index": 2.769, "tauc_gap_ev": 1.613, "bulk_modulus_gpa": null, "shear_modulus_gpa": null, "hse06_gap_between_levels_at_gamma_ev": 0.682, "failures": ["It gave no response to a field. As VASP had left it, its gap in r²SCAN is under 0.25 eV, which is too narrow for a finite field."], "structure_from_the_learned_potential": {"cubic_cell_side_angstrom": 14.453, "positions_angstrom": {"As": [[6.103, 10.976, 13.369], [11.445, 10.327, 3.796], [6.854, 5.002, 8.329], [5.802, 10.662, 9.572], [4.78, 12.141, 5.372], [6.447, 8.443, 6.72], [8.035, 12.136, 1.134], [13.455, 7.906, 5.076], [12.89, 12.535, 1.299], [13.98, 11.428, 11.195], [8.567, 11.656, 5.272], [1.295, 13.819, 9.402], [8.597, 0.312, 3.787], [5.145, 0.212, 1.235], [3.484, 8.1, 1.848], [11.682, 3.506, 12.098], [1.654, 2.285, 5.667], [1.857, 4.766, 7.988], [12.377, 4.614, 8.585], [2.641, 8.382, 8.864], [13.579, 0.831, 3.652], [1.94, 12.77, 3.983], [8.56, 0.18, 8.619], [3.562, 1.021, 12.649], [13.484, 7.421, 10.162], [8.08, 3.265, 2.037], [4.689, 2.704, 9.609], [6.274, 6.047, 1.553]], "Se": [[12.126, 9.921, 10.024], [5.67, 3.118, 7.469], [11.91, 3.832, 5.236], [13.427, 10.375, 5.222], [8.255, 5.58, 2.781], [10.862, 9.509, 11.969], [1.255, 10.557, 3.401], [4.895, 4.05, 2.054], [7.29, 1.123, 10.438], [2.318, 2.621, 9.086], [5.644, 2.34, 13.122], [8.873, 8.917, 0.322], [4.576, 10.338, 11.655], [9.84, 10.436, 6.879], [13.008, 1.452, 12.008], [1.092, 13.648, 11.715], [3.387, 1.124, 4.401], [2.884, 5.903, 13.67], [12.16, 0.688, 14.083], [9.66, 13.746, 1.893], [0.665, 12.42, 0.383], [8.598, 4.671, 13.416], [2.084, 2.212, 14.187], [9.573, 2.586, 12.926], [11.642, 5.305, 0.975], [7.027, 0.889, 14.356], [10.381, 0.123, 10.212], [3.159, 11.451, 7.054], [11.667, 12.851, 13.703], [8.31, 10.039, 2.326], [12.34, 10.223, 1.555], [6.102, 12.795, 2.421], [2.849, 4.36, 5.81], [12.919, 3.794, 14.175], [9.102, 4.018, 8.46], [0.664, 2.706, 3.536], [9.876, 2.337, 3.369], [0.538, 6.752, 13.89], [5.478, 7.676, 3.133], [12.179, 7.349, 0.048], [6.24, 2.787, 3.502], [7.736, 12.234, 12.106], [0.437, 11.571, 8.973], [14.056, 4.888, 10.262], [13.766, 0.653, 8.667], [8.851, 8.319, 6.423], [1.193, 9.715, 11.675], [6.055, 8.307, 9.102], [12.089, 13.489, 9.034], [9.137, 6.485, 10.303], [6.727, 11.989, 6.829], [14.443, 7.254, 2.983], [11.31, 7.922, 3.946], [3.6, 6.144, 8.888], [9.049, 2.054, 7.17], [12.226, 1.552, 5.592], [7.392, 5.582, 11.649], [2.991, 9.125, 6.553], [11.694, 6.941, 8.607], [6.909, 8.701, 13.507], [13.684, 4.698, 6.505], [8.065, 10.758, 10.351], [4.103, 13.487, 13.828], [4.754, 0.022, 5.992], [0.067, 13.688, 5.212], [10.739, 7.182, 12.255], [5.163, 0.337, 9.753], [9.912, 13.66, 5.531], [2.262, 6.949, 3.579], [1.535, 13.994, 1.875], [3.434, 10.46, 2.303], [6.706, 6.098, 6.156], [0.354, 7.981, 8.208], [0.96, 9.029, 13.936], [2.252, 3.964, 12.59]]}}, "structure_relaxed_by_dft": {"cubic_cell_side_angstrom": 14.492, "positions_angstrom": {"As": [[6.206, 10.916, 13.466], [11.49, 10.455, 3.699], [6.81, 4.894, 8.188], [5.666, 10.477, 9.703], [4.762, 12.102, 5.439], [6.368, 8.39, 6.741], [8.168, 12.116, 1.122], [13.502, 7.925, 4.87], [12.91, 12.711, 1.143], [13.88, 11.587, 11.121], [8.431, 11.644, 5.289], [1.252, 13.823, 9.343], [8.595, 0.285, 3.748], [5.228, 0.072, 1.262], [3.703, 8.148, 1.918], [11.696, 3.82, 12.366], [1.706, 2.235, 5.728], [1.849, 4.745, 8.141], [12.393, 4.45, 8.651], [2.575, 8.427, 8.844], [13.679, 0.783, 3.65], [2.018, 12.755, 3.892], [8.672, 0.212, 8.814], [3.656, 1.016, 12.767], [13.398, 7.502, 10.059], [8.076, 3.312, 2.161], [4.744, 2.772, 9.65], [6.38, 6.203, 1.778]], "Se": [[12.124, 9.836, 9.76], [5.688, 2.943, 7.473], [12.012, 3.726, 5.302], [13.519, 10.35, 5.111], [8.408, 5.626, 2.879], [10.92, 9.643, 11.809], [1.256, 10.563, 3.272], [4.962, 4.244, 2.292], [7.414, 1.28, 10.573], [2.36, 2.629, 9.243], [5.659, 2.352, 13.374], [9.21, 9.03, 0.265], [4.639, 10.04, 11.893], [9.767, 10.319, 6.773], [13.15, 1.887, 12.052], [0.826, 13.677, 11.654], [3.434, 1.104, 4.4], [2.416, 5.793, 13.962], [12.31, 0.813, 14.0], [9.692, 13.851, 1.818], [0.666, 12.505, 0.299], [8.615, 4.824, 13.632], [2.083, 2.074, 14.379], [9.7, 2.744, 13.311], [11.869, 5.464, 1.31], [7.104, 0.848, 14.469], [10.535, 0.386, 10.351], [3.057, 11.524, 7.061], [11.732, 13.041, 13.547], [8.536, 10.02, 2.311], [12.361, 10.404, 1.439], [6.218, 12.694, 2.426], [2.793, 4.368, 5.92], [13.036, 3.992, 14.442], [9.109, 4.001, 8.189], [0.692, 2.684, 3.606], [9.873, 2.334, 3.485], [0.025, 6.674, 13.588], [5.664, 7.957, 3.307], [12.496, 7.458, 0.224], [6.273, 2.896, 3.683], [7.553, 12.349, 12.019], [0.359, 11.58, 8.93], [13.964, 4.806, 10.383], [13.823, 0.566, 8.47], [8.744, 8.252, 6.227], [1.066, 9.817, 11.713], [6.246, 8.195, 9.146], [12.089, 13.594, 9.141], [9.296, 6.36, 10.435], [6.664, 11.912, 6.938], [0.241, 7.267, 2.864], [11.346, 8.032, 3.742], [3.578, 6.206, 8.97], [9.087, 1.938, 7.129], [12.204, 1.417, 5.547], [7.454, 5.538, 11.752], [2.896, 9.215, 6.527], [11.7, 6.808, 8.495], [7.225, 8.738, 13.503], [13.801, 4.459, 6.65], [7.941, 10.784, 10.361], [4.169, 13.464, 13.821], [4.871, 14.478, 5.916], [0.177, 13.7, 5.189], [10.731, 7.307, 12.053], [5.297, 0.424, 10.019], [9.829, 13.618, 5.517], [2.456, 7.108, 3.683], [1.582, 14.026, 1.803], [3.222, 10.499, 1.834], [6.406, 6.054, 6.103], [0.331, 7.921, 8.142], [0.606, 9.03, 13.855], [1.949, 3.862, 12.827]]}}, "structure_as_vasp_had_left_it": {"cubic_cell_side_angstrom": 14.482, "positions_angstrom": {"As": [[6.221, 10.911, 13.477], [11.441, 10.46, 3.698], [6.788, 4.954, 8.113], [5.737, 10.556, 9.713], [4.788, 12.125, 5.485], [6.36, 8.479, 6.693], [8.135, 12.116, 1.165], [13.407, 7.987, 5.022], [12.946, 12.588, 1.162], [13.916, 11.521, 11.174], [8.459, 11.692, 5.325], [1.261, 13.803, 9.375], [8.607, 0.308, 3.764], [5.188, 0.101, 1.239], [3.466, 8.158, 1.812], [11.744, 3.768, 12.47], [1.676, 2.278, 5.68], [1.853, 4.759, 8.091], [12.388, 4.479, 8.597], [2.615, 8.407, 8.836], [13.646, 0.816, 3.607], [1.979, 12.775, 3.942], [8.707, 0.263, 8.81], [3.642, 1.0, 12.72], [13.446, 7.444, 10.106], [8.031, 3.278, 2.115], [4.739, 2.787, 9.571], [6.193, 6.019, 1.546]], "Se": [[12.129, 9.84, 9.849], [5.687, 2.992, 7.391], [12.008, 3.807, 5.233], [13.455, 10.423, 5.14], [8.259, 5.644, 2.686], [10.969, 9.568, 11.908], [1.233, 10.568, 3.37], [4.823, 4.083, 2.302], [7.394, 1.305, 10.549], [2.363, 2.612, 9.136], [5.656, 2.346, 13.311], [9.194, 9.039, 0.337], [4.681, 10.032, 11.879], [9.787, 10.353, 6.805], [13.167, 1.81, 12.145], [0.854, 13.669, 11.684], [3.423, 1.096, 4.413], [2.779, 5.788, 13.716], [12.23, 0.723, 14.05], [9.699, 13.831, 1.844], [0.725, 12.402, 0.333], [8.571, 4.744, 13.573], [2.111, 2.101, 14.331], [9.664, 2.68, 13.198], [11.855, 5.52, 1.313], [7.081, 0.852, 14.439], [10.56, 0.496, 10.347], [3.079, 11.475, 7.084], [11.733, 12.93, 13.573], [8.48, 10.021, 2.373], [12.376, 10.284, 1.475], [6.193, 12.755, 2.461], [2.791, 4.401, 5.856], [12.956, 3.829, 0.127], [9.095, 4.076, 8.075], [0.706, 2.692, 3.526], [9.846, 2.383, 3.471], [0.363, 6.625, 13.732], [5.533, 7.842, 2.991], [12.435, 7.329, 0.027], [6.267, 2.891, 3.697], [7.596, 12.344, 12.047], [0.36, 11.558, 8.965], [13.966, 4.809, 10.332], [13.821, 0.56, 8.485], [8.744, 8.301, 6.238], [1.129, 9.765, 11.725], [6.177, 8.256, 9.096], [12.084, 13.605, 9.195], [9.282, 6.315, 10.401], [6.697, 11.969, 6.987], [0.053, 7.26, 2.986], [11.287, 8.036, 3.82], [3.593, 6.174, 8.967], [9.074, 1.973, 7.092], [12.2, 1.5, 5.515], [7.434, 5.544, 11.703], [2.91, 9.177, 6.51], [11.711, 6.847, 8.527], [7.247, 8.733, 13.52], [13.79, 4.546, 6.579], [8.018, 10.784, 10.388], [4.157, 13.445, 13.801], [4.822, 0.016, 5.992], [0.129, 13.752, 5.192], [10.766, 7.215, 12.042], [5.299, 0.442, 9.924], [9.872, 13.66, 5.535], [2.313, 7.005, 3.613], [1.565, 13.994, 1.803], [3.406, 10.523, 2.216], [6.38, 6.145, 6.036], [0.356, 7.917, 8.169], [0.663, 8.99, 13.89], [1.917, 3.853, 12.768]]}}, "notes_on_the_results": {"why_null": "Values of youngs_modulus_gpa, bulk_modulus_gpa and shear_modulus_gpa that aren't known to be sound are left out."}, "run_times": ["melt and quench on a learned NEP in LAMMPS, and an anneal on PET-MAD-S 1.6, 6 runs (97 to 103 atoms): 1,077 to 1,174 s each on 4 vCPUs (AMD EPYC).", "r²SCAN+rVV10 relaxation in our DFT code, 6 runs (97 to 103 atoms): 100 to 579 s each on 8 vCPUs (AMD EPYC).", "r²SCAN optical spectrum and HSE06 levels in our DFT code, 6 runs (97 to 103 atoms): 118 to 340 s each on 16 vCPUs (AMD EPYC, Intel Xeon)."]}